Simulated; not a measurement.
{"film": "amorphous InGaZnO₄ (cooled at 270 K/ps)", "defect": "one added H", "method": "Plane-wave PAW DFT in VASP 6.6.1, with the potentials In_d, Ga_d_GW, Zn, O and H, at 450 eV, in a periodic amorphous cell of about 72 metal atoms, made self-consistent at the one k-point (¼, ¼, ¼). Each run begins with a rough one in PBEsol, which in a charged cell gives a BRMIX warning, as it starts from neutral atoms. Every run is a single point at a structure that r²SCAN relaxed in our DFT code, in a cell that a learned potential had quenched. A defect's structure is a minimum from a search about one site. It needn't be the lowest there, nor its charge the stable one. The cell has one defect for about 100 O, and a uniform background cancels any charge. Its O are matched to the perfect film's by the least movement, which also names any vacant site, and a distance from the defect is from the nearest of that site and its H. r²SCAN and LAK are meta-GGAs, and HSE06 is a screened hybrid. A quadrupole coupling, as NMR sees it, is C_Q = eQV_zz/h, where V_zz is the largest principal value in size of the electric field gradient at the nucleus, with the atoms at rest and no spin. η is that tensor's asymmetry, from 0 to 1, and near 1 the sign of C_Q means little. Q is 2.85783 for ²H, −25.58 for ¹⁷O, 772 for ¹¹⁵In, 107 for ⁷¹Ga and 122 for ⁶⁷Zn, in mb (Pyykkö, Mol. Phys. 116, 1328, 2018), the last good to 8%. The cores are frozen, so their polarisation is left out. The atoms described are any H, any hydroxyl's O, the nearest metal to any H on metal and, where electrons are trapped, the nearby metal or pair of metals whose spheres gain most s electrons in r²SCAN. Beside an H, those must also match the metals that hold the electrons in our DFT code. If that leaves no O or no metal, the most changed one is added, which is that within 4 Å whose 1s level the defect moves most, up or down. In, Ga and Zn count as bonded to O within 2.65, 2.35 and 2.5 Å, and to H within 2.45, 2.2 and 2.25, and H to O within 1.3.", "film's_making": "The film is modelled by 8 cubic, periodic and stoichiometric cells of 168 atoms, with no surface and no hydrogen of their own. A learned potential cooled each from a melt, at 270 K/ps from 1,900 to 700 K, at no pressure. r²SCAN relaxed the cells to zero pressure, though a cube keeps a shear stress of about 1 GPa, and aged them: it put a vacancy (neutral, and +2) or a proton at each O, or a hydride beside each metal atom, relaxed, undid that and relaxed again, and kept any form that was over 0.04 eV lower with no O–O or metal–metal bond. A wider search can still find lower ones. A sputtered or ALD film isn't made so, and its structure may differ.", "known_errors": "Against PySCF's r²SCAN with all electrons in 11 small molecules, the gradients at In, Ga and Zn were on average 10 to 12% too small with the usual potentials, and 2 to 4% with semicore ones, which free the next s and p shells. With either they were about 4% too small at O, and 3% too large at H. In four cells of amorphous InGaZnO₄, semicore potentials raised In's by 10%, Ga's by 9% and Zn's by 4%. No value here is corrected for that. In five defects' cells with the usual potentials, a cutoff of 600 eV or four k-points moved an element's in r²SCAN by under 1% on average. No larger cell was tried, and no second code has repeated a film.", "lab_check": "Against seven measured couplings of Zn, Ga and O in crystalline oxides and hydroxides, r²SCAN's median miss was 20%, which misses our bar of 15%, LAK's 20% and HSE06's 18%. r²SCAN's were 20 to 26% too small at three Ga, 43% at the one Zn, and up to 17% too large at three O. With semicore potentials, which we tried afterwards, its median miss was 18%. We found none at In or H, or in a film.", "series": "Quadrupole couplings: added H atoms in amorphous InGaZnO₄ (cooled at 270 K/ps)", "cell": {"name": "cell 1, site 146", "atoms_with_no_defect": "In24 Ga24 Zn24 O96", "side_Å": 13.06, "film's_density_g/cm³": 5.75}, "charge": "−1", "hydrogen_is": "a hydroxyl", "atoms_within_4_Å_of_the_defect_or_described_below,_by_their_numbers_in_this_cell,_xyz_in_Å": "H 168: 0.00 0.00 0.00; O 157: 0.20 0.85 -0.45; O 155: -0.61 -1.83 0.86; Zn 62: 2.16 1.00 0.09; O 146: 2.24 -1.06 0.03; Zn 63: -1.17 2.20 0.36; Ga 38: -1.24 0.76 -2.08; O 73: -1.38 1.35 2.10; Zn 54: 1.05 -2.66 0.03; O 125: -2.48 1.61 -0.99; Zn 59: -2.71 -0.11 1.60; O 148: 2.12 0.99 2.13; Zn 53: 0.36 1.08 3.03; In 0: -1.89 -2.61 -0.66; In 4: 2.28 -1.17 2.21; O 143: -3.23 -1.10 -0.02; O 151: 0.44 -0.96 3.32; Ga 43: -1.00 -2.01 2.68; O 153: -0.45 2.27 -2.94; O 111: 0.15 -3.60 -1.35", "about_this_form": ["Its H is bonded as at charge +1, and metals nearby trap the two further electrons. Except in Ga-rich films with no In, such forms nearly always lie over their site's form at +1 in HSE06, even with the Fermi level at the conduction edge."], "nuclei": [{"nucleus": "²H of atom 168", "is": "a hydroxyl's H", "neighbours_(and_how_many_O_each_metal_has)": "nearest O at 0.979 and 2.11 Å; its O has Zn at 2.04 Å (4 O), Zn at 2.08 Å (4 O), Ga at 2.17 Å (3 O)", "C_Q_MHz": {"r²SCAN": 0.254, "LAK": 0.254, "HSE06": 0.256}, "η": {"r²SCAN": 0.06, "LAK": 0.06, "HSE06": 0.06}}, {"nucleus": "¹⁷O of atom 157", "is": "a hydroxyl's O", "neighbours_(and_how_many_O_each_metal_has)": "Zn at 2.04 Å (4 O), Zn at 2.08 Å (4 O), Ga at 2.17 Å (3 O); H at 0.979 Å", "from_the_defect_Å": 0.98, "in_the_perfect_film": "Ga at 1.85 Å (4 O), Zn at 1.91 Å (4 O), Zn at 1.97 Å (4 O)", "moved_from_there_Å": 0.47, "in_the_perfect_film_in_r²SCAN": {"C_Q_MHz": 5.31, "η": 0.96}, "C_Q_MHz": {"r²SCAN": -5.33, "LAK": -5.68, "HSE06": -5.39}, "η": {"r²SCAN": 0.78, "LAK": 0.69, "HSE06": 0.79}}, {"nucleus": "⁷¹Ga of atom 38", "is": "a metal with a share of the trapped electrons", "neighbours": "O at 1.86, 1.91 and 2.17 Å; nearest metal Ga at 2.53 Å", "from_the_defect_Å": 2.53, "in_the_perfect_film": "O at 1.83, 1.85, 1.85 and 1.85 Å; nearest metal Zn at 2.60 Å", "moved_from_there_Å": 0.57, "s_electrons_gained_in_r²SCAN": 0.17, "in_the_perfect_film_in_r²SCAN": {"C_Q_MHz": -15.0, "η": 0.58}, "C_Q_MHz": {"r²SCAN": 36.7, "LAK": 37.7, "HSE06": 37.9}, "η": {"r²SCAN": 0.8, "LAK": 0.84, "HSE06": 0.84}}], "other_atoms_within_4_Å": {"columns": "the atom (and its neighbours), its distance from the defect in Å, C_Q in MHz in the perfect film in r²SCAN, the same here in r²SCAN, LAK and HSE06, and η here in r²SCAN", "rows": ["O 155 (InGaZn) 2.11 -4.29 -3.66 -3.50 -3.82 0.40", "Zn 62 (4 O) 2.38 -20.0 -19.5 -19.7 -20.4 0.54", "O 146 (InGaZn2) 2.48 2.65 2.49 2.33 2.52 0.41", "Zn 63 (4 O) 2.51 20.9 20.2 20.6 20.8 0.63", "O 73 (InZn3) 2.85 -1.07 -0.99 0.92 -1.01 0.87", "Zn 54 (4 O) 2.86 -21.4 -23.6 -23.9 -24.8 0.20", "O 125 (InGaZn) 3.12 -5.73 -5.01 -4.66 -5.30 0.96", "Zn 59 (4 O) 3.16 12.7 13.2 13.4 13.5 0.64", "O 148 (InZn3) 3.16 -1.35 1.39 -1.33 -1.34 0.99", "Zn 53 (4 O) 3.24 17.7 17.6 18.1 18.2 0.61", "In 0 (5 O) 3.29 205 224 222 235 0.42", "In 4 (5 O) 3.39 -172 -145 -144 -154 0.84", "O 143 (InGaZn) 3.41 4.95 4.52 4.20 4.70 0.59", "O 151 (InGaZn2) 3.48 -2.25 -2.28 -2.21 -2.39 0.43", "Ga 43 (4 O) 3.50 13.8 17.5 17.5 18.1 0.08", "O 153 (InGaZn2, was InGaZn) 3.74 4.25 1.82 1.56 1.95 0.77", "O 111 (In2Zn2) 3.84 3.26 -3.50 -3.37 -3.61 0.82"]}, "run_times": ["r²SCAN ground state, with core levels and field gradients, in VASP, 2 runs (168 to 169 atoms): 750 to 793 s each on 16 vCPUs (AMD EPYC).", "LAK ground state, with core levels and field gradients, in VASP (169 atoms): 737 s on 16 vCPUs (Intel Xeon).", "HSE06 ground state, with core levels and field gradients, in VASP (169 atoms): 2,325 s on 16 vCPUs (Intel Xeon)."]}